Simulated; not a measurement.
{"formula": "Ni2Pd", "space_group": "I4/mmm", "property": "optical response and colour of a metal", "method": {"name": "r²SCAN", "program": "dft", "known_error": "In our tests on 21 metals, its reflectance near 633 nm missed the measured one by 4 percentage points in the median, but by 19 to 28 in copper, TiN and AuAl₂, and in an earlier test by 38 in VN."}, "notes": ["The spectrum is that of independent particles, without local fields or spin–orbit coupling. The free electrons' damping isn't calculated, but taken as 0.1 eV. The transitions between bands are smeared by 0.1 eV, and their lifetimes, which would smooth peaks and dips, are left out.", "A reflectance is a flat surface's at normal incidence, and the colour is that of its mirror reflection in daylight. They and ε are means over polarisations. The film is free-standing and has that mean ε, and the sunlight is AM1.5G. The sphere is far smaller than the wavelength, and a value for a range is a mean over photon energy.", "These are the figures of the magnetic order that is given, and can change much with that order. The plasma energy and colour can be far off if the moments are false.", "The lowest plasmon is taken as the first energy at which ε₁ rises through zero with an ε₂ under 2, or under 5 if that zero is sharp.", "The remaining notes are on the crystal's structure and ground state.", "r²SCAN can give a metal moments that are too large, or that the real one lacks, and can choose the wrong order."], "structure": {"cell": {"a": 2.645, "c": 10.399}, "sites": [["Ni", "4e", 0, 0, 0.3229], ["Pd", "2a", 0, 0, 0]], "relaxed_in": "r²SCAN", "starting_structure": "a calculated one from the Alexandria database"}, "values": {"unscreened_plasma_energy_of_free_electrons_eV": 6.68, "least_unscreened_plasma_energy_over_polarisations_eV": 6.18, "polarisation_of_plasmon_and_onset": "across c", "lowest_plasmon_eV": null, "interband_onset_eV": null, "reflectance_percent": {"450 nm": 62, "550 nm": 68, "633 nm": 75, "650 nm": 76}, "permittivity_at_633_nm": {"ε1": -17, "ε2": 16}, "interband_ε2": {"0.5 eV": 90, "0.75 eV": 58, "1 eV": 39, "1.25 eV": 36, "1.5 eV": 32, "2 eV": 15, "3 eV": 11, "5 eV": 5.3}, "plasmonic_quality_−ε1/ε2_at_633_nm": 1.1, "colour_CIELAB": {"L*": 87, "a*": 2, "b*": 6, "C*": 6}, "sunlight_absorbed_by_an_opaque_piece_percent": 26, "daylight_through_a_10_nm_film_percent": 26, "width_of_hyperbolic_range_eV": 0.0, "absorption_of_a_small_sphere_in_water_um2_per_um3": {"400 to 700 nm": 16, "700 to 1350 nm": 2.8}, "mean_interband_ε2_from_800_to_2500_nm": 47}, "ground_state": {"method": "r²SCAN", "program": "dft", "energy_above_hull_meV_per_atom": 47, "magnetic_order": "ferromagnetic"}, "notes_on_the_results": {"notes": ["The free electrons' plasma energy is 6.68 eV (6.9 across c and 6.2 along c). The plasmon is given for light polarised across c, where the crystal conducts best. That polarisation's ε₁ first rises through zero at 8.34 eV, but with an ε₂ of 2.1 that is too damped to count as a plasmon. With such a loss a zero counts only if its width is under a fifth of its energy, and this one's width is more than that energy. That polarisation has no plasmon up to 24 eV.", "For light polarised across c, the ε₂ of the transitions between bands is already over 1 at 0.3 eV, the lowest energy that is looked at, so no onset is given.", "The absorption of a small sphere of it in water has no strong, clear peak between 0.5 and 5 eV, but rises to 89 μm² per μm³ by 5 eV. The sphere's plasmon needs ε₁ near −3.5 and a small ε₂.", "From 7.71 eV to 8 eV, the highest that is looked at, ε₁ is negative for one polarisation and positive for another. But to count as hyperbolic it has to be larger in size than ε₂ in both, and no such range is 0.05 eV wide. Within that stretch it comes nearest at 7.84 eV, where ε is −0.33 + 2.3i across c and 0.17 + 2.5i along c."]}, "run_times": {"this_property": ["r²SCAN single point with independent-particle optics (3 atoms, 6,400 k-points, 28 empty bands, spin-polarised): 8.0 min on 4 vCPUs (AMD EPYC)."]}}